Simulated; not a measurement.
{"capacitor": "A film of wurtzite GaN (0001), 8 cation planes thick, at the polar bulk's lattice, between N-ended TaN(111) electrodes", "model": "It's a periodic stack at 0 K, which starts as one domain with abrupt, coherent interfaces, though the search may move their outermost anions. One slab of the electrode joins the film's top to the next image's bottom, which shorts the capacitor. The cell's area is 8.8 Å², each plane has 1 of the film's cations, and the electrodes are strained onto it. Unless a change is named, the film starts stoichiometric, in whole bilayers. Polarisation is counted from the flat, layered form's, so it points to the metal-polar face.", "method": "Plane-wave PAW DFT in VASP 6.6.1 at 520 eV, with 16 irreducible k-points, Gaussian smearing of 0.15 eV and no spin. For each face the learned potential PET-MAD proposed structures, from a basin-hopping search of the registry and the outermost atoms' places, at one orientation of the electrode. Where it found several low ones, they were ranked by three DFT steps each, in a film of 6 cation planes whose middle was held as in the bulk. The whole stack's atoms and its third cell vector were then relaxed in r²SCAN+rVV10, with PET-MAD proposing the steps. Every other method is a single point on that structure. A barrier is the distance from the Fermi level to the film's band edge, extrapolated to its outermost cations along the straight line of the electrostatic potential at its middle's atoms, whose slope is the field. In a polar (001) fluorite that line is fitted with a tail from each face, which falls to 31% a plane, so its field is the one that the middle would have without the faces' distortions. r²SCAN+rVV10's edges are those of a crystal that repeats the film's middle, on a Γ-centred mesh and without spin–orbit coupling. Each other method's edges are those, moved by its difference from r²SCAN+rVV10 in the bulk. r²SCAN+rVV10, PBEsol, LDA and RPBE, whose gaps are too small, are each self-consistent in the whole stack. The values with HSE06's edges keep r²SCAN+rVV10's potential and Fermi level in the stack. The polarisation is the Berry phase of the crystal that repeats the middle, and the displacement field adds the electrons' response to the film's field, by PBEsol's optical permittivity. A layer's offset is null where it lacks a fifth or more of the bulk's anions. A contact is a pair within 1.2 times the sum of its covalent radii, and isn't a bond where anions lie between two metals.", "known_errors": "These ideal interfaces miss our marks against measured ones, which are rough, oxidised and full of defects. Our 52 barriers with HSE06's edges are a mean of 0.6 eV (28%) off, counting three that we couldn't calculate as wholly wrong, and their changes between electrodes 0.47 eV (94%), with 71% of signs right. In GaN the Fermi level always came out too near the valence band, by up to 1.2 eV. In our own tests, HSE06 in the whole stack differed from its edges alone by a mean of 0.15 eV, and by up to 0.7 (25%). An electrode twice as thick moved two stacks' barriers by up to 0.07 eV (3%), and Quantum ESPRESSO matched VASP's PBEsol barriers to a mean of 0.01 eV (under 1%). The barriers' changes on switching also miss our mark. Eight are a mean of 0.7 eV (130%) from measured ones, which is worse than guessing no change. SrRuO₃'s screening length on BaTiO₃ is 2.1 and 3.4 times two measured ones. An electrode twice as thick moved two stacks' changes by 0.05 eV (14 and 10%). Faces of nearly the same energy can have very different barriers, and the search can miss a lower one. Between HfO₂, Hf₀.₅Zr₀.₅O₂ and ZrO₂ on one electrode, beyond the usual shift between those films, 30% of the barriers differed by over 0.25 eV (14% of their mean), and the worst by 2.5 eV, which can reverse the change on switching. So such a difference may come from the face that was found, and not from the film or electrode.", "numerical_checks": "The relaxation took 4 DFT points, and left a largest force of 0.020 eV/Å. A single point with spin ended with no moment over 0.05 µB. A finer k-mesh moves PBEsol's barriers by up to 0.043 eV (2.3% of its gap), and the voltage across the film from -0.280 to -0.303 V (by 8%).", "the_film's_bulk": {"lattice": "stress-free", "atoms_in_its_cell": 4, "that_cell's_r²SCAN+rVV10_edges_A": [3.181, 3.181, 5.181], "angles_deg": [90.0, 90.0, 120.0], "gaps_eV": {"r²SCAN+rVV10": 2.32, "PBEsol": 1.91, "LDA": 1.96, "RPBE": 2.01, "TASK": 3.0, "HSE06": 3.25}, "the_polar_phase's_r²SCAN+rVV10_polarisation_across_the_film_uC_per_cm2": 133.9, "its_PBEsol_optical_permittivity": 5.9}, "the_electrodes": {"crystal": "rock-salt TaN", "face": "N-ended TaN(111)", "r²SCAN+rVV10_bulk_a_b_c_A": [4.387, 4.387, 4.387], "principal_strains_to_fit_the_film_percent": [2.5, 2.5], "atomic_planes": 7, "atoms_in_its_first_plane": {"N": 1}}, "on_switching": {"about": "The downward state is the upward one inverted. Each polarity has its own lowest interfaces, so these include any change in their bonding or registry, which a real electrode may not follow. The effective screening length is ε₀ times the barrier's change over the displacement field's, and is negative where that bonding outweighs the imperfect screening.", "either_electrode": {"electron_barrier_with_the_polarisation_pointing_away_less_towards_it_eV": {"r²SCAN+rVV10": 0.32, "PBEsol": 0.28, "LDA": 0.29, "RPBE": 0.28, "the_methods_agree_in_sign": "yes", "PBEsol_on_a_finer_k-mesh": 0.3}, "r²SCAN+rVV10_effective_screening_length_A": 0.011}}, "polarised_upwards": {"outcome": "It stays polar, with 99% of the bulk's polarisation across its middle.", "between_the_outermost_cation_planes_A": 18.1, "barriers_at_the_bottom_and_top_eV": {"HSE06's edges on r²SCAN+rVV10's line-up": {"for_electrons": [1.53, 1.21], "for_holes": [1.73, 2.06]}, "r²SCAN+rVV10": {"for_electrons": [1.16, 0.84], "for_holes": [1.17, 1.49]}, "PBEsol": {"for_electrons": [0.93, 0.65], "for_holes": [0.99, 1.27]}, "LDA": {"for_electrons": [1.01, 0.72], "for_holes": [0.97, 1.26]}, "RPBE": {"for_electrons": [0.97, 0.7], "for_holes": [1.05, 1.33]}, "PBEsol_on_a_finer_k-mesh": {"for_electrons": [0.91, 0.61], "for_holes": [1.01, 1.32]}}, "upward_field_in_the_film_MV_per_cm": {"r²SCAN+rVV10": -1.8, "PBEsol": -1.5, "LDA": -1.6, "RPBE": -1.5}, "r²SCAN+rVV10_in_the_middle": {"upward_polarisation_of_its_structure_at_no_field_uC_per_cm2": 133.1, "upward_displacement_field_uC_per_cm2": 132.2, "strain_across_the_film_percent": -0.1}, "r²SCAN+rVV10_cation_planes_from_the_bottom": {"height_A": [0.0, 2.59, 5.18, 7.77, 10.35, 12.94, 15.53, 18.1], "cations'_offset_above_their_layer's_anions_A": [0.66, 0.63, 0.63, 0.63, 0.63, 0.63, 0.63, 0.62], "that_offset_in_the_bulk_A": [0.64, 0.64, 0.64, 0.64, 0.64, 0.64, 0.64, 0.64], "states_at_the_Fermi_level_per_eV_and_cation": [0.0032, 0.00052, 0.00012, 5.7e-05, 0.00011, 0.00035, 0.0026, 0.018], "cations'_mean_Bader_charge_e": [1.59, 1.61, 1.62, 1.62, 1.62, 1.62, 1.62, 1.64]}, "r²SCAN+rVV10_interfaces": {"bottom": {"outermost_cations_to_the_electrode's_first_plane_A": 2.61, "that_plane's_buckling_A": 0.0, "outermost_non-metals'_heights_beyond_those_cations_A": {"N": [0.66]}, "contacts_from_the_film_to_the_electrode": [{"pair": "N–Ta", "per_nm2": 11.4, "shortest_and_mean_A": [2.21, 2.21]}, {"pair": "Ga–Ta", "per_nm2": 34.2, "shortest_and_mean_A": [3.4, 3.4]}], "Bader_charge_of_the_electrode's_nearer_half_e_per_nm2": 2.85, "outermost_non-metals'_mean_Bader_charges_e": {"N": -1.58}, "search": "PET-MAD relaxed 192 structures, and DFT tried 4. In J/m² over the chosen one they had 0.35, 0.00, 0.07, 0.23 in r²SCAN+rVV10, roughly, and -0.07, 0.00, 0.15, 0.19 on PET-MAD."}, "top": {"outermost_cations_to_the_electrode's_first_plane_A": 1.94, "that_plane's_buckling_A": 0.0, "outermost_non-metals'_heights_beyond_those_cations_A": {"N": [-0.62]}, "contacts_from_the_film_to_the_electrode": [{"pair": "Ga–N", "per_nm2": 11.4, "shortest_and_mean_A": [1.94, 1.94]}], "Bader_charge_of_the_electrode's_nearer_half_e_per_nm2": -3.33, "outermost_non-metals'_mean_Bader_charges_e": {"N": -1.61}, "search": "Of 192 structures relaxed on PET-MAD, no other was distinct and low enough to try in DFT."}}, "r²SCAN+rVV10_structure": {"formula": "Ga8N12Ta3", "cell_A": [[3.181, 0.0, 0.0], [-1.591, 2.755, 0.0], [-0.005, -0.006, 29.614]], "atoms_x_y_z_A": "N 0.00 1.83 -4.96; Ta 0.02 1.84 -2.87; N 1.59 0.91 -2.61; N 0.00 1.83 -0.66; Ga -1.59 2.75 0.00; N 1.59 2.75 1.96; Ga 1.59 0.92 2.59; N 1.59 0.92 4.55; Ga 1.59 2.75 5.18; N 1.59 2.75 7.13; Ga 1.59 0.91 7.77; N 1.59 0.91 9.72; Ga 1.59 2.75 10.35; N -1.59 2.75 12.31; Ga 1.59 0.91 12.94; N 1.60 0.91 14.90; Ga -1.58 2.75 15.53; N -1.59 2.75 17.48; Ga 1.60 0.91 18.10; N 1.59 0.91 20.04; Ta 0.01 1.82 21.13; N 1.59 2.75 22.34; Ta 1.58 0.91 23.52"}}, "notes_on_the_results": {"doubts": ["In this stack, the bottom electrode's planes 1 and 2, counted from the film, slid over the next by up to 1.8 Å, out of its crystal's stacking."]}, "run_times": ["r²SCAN+rVV10 relaxation of the film's bulk crystal in VASP (4 atoms): 376 s on 32 vCPUs (AMD EPYC).", "r²SCAN+rVV10, PBEsol, LDA, RPBE, TASK band edges of the film's bulk crystal in VASP (4 atoms): 32 s on 32 vCPUs (AMD EPYC).", "HSE06 band edges of the film's bulk crystal in VASP (4 atoms): 191 s on 32 vCPUs (AMD EPYC).", "r²SCAN+rVV10 Berry phases and PBEsol optical permittivity of the film's bulk crystal in VASP (4 atoms): 230 s on 32 vCPUs (AMD EPYC).", "r²SCAN+rVV10 relaxation of an electrode's bulk crystal in VASP (8 atoms): 528 s on 16 vCPUs (AMD EPYC).", "search for an interface's structure with the learned potential PET-MAD, 2 runs (15 atoms): 57 to 117 s each on 32 vCPUs (AMD EPYC, Intel Xeon).", "first relaxation of a capacitor with the learned potential PET-MAD, 5 runs (19 to 23 atoms): 10 to 17 s each on 8 vCPUs (AMD EPYC).", "r²SCAN+rVV10 relaxation of a capacitor in VASP, with steps from PET-MAD, 5 runs (19 to 23 atoms): 293 to 546 s each on 32 vCPUs (AMD EPYC).", "r²SCAN+rVV10 single point of a capacitor in VASP, with Bader charges by critic2 (23 atoms): 135 s on 32 vCPUs (AMD EPYC).", "PBEsol, LDA, RPBE single points of a capacitor in VASP (23 atoms): 142 s on 32 vCPUs (AMD EPYC).", "PBEsol single point of a capacitor in VASP (23 atoms): 88 s on 32 vCPUs (AMD EPYC).", "r²SCAN+rVV10 single point of a capacitor with spin in VASP (23 atoms): 415 s on 32 vCPUs (Intel Xeon).", "single points of a capacitor in VASP, with no result: 192 s on 32 vCPUs (Intel Xeon).", "r²SCAN+rVV10 band edges and Berry phase of a crystal that repeats the film's middle in VASP (4 atoms): 39 s on 32 vCPUs (Intel Xeon)."]}